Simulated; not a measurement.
{"formula": "Ag2Al2GeS6", "space_group": "C2/m", "property": "orbital make-up of the electronic states", "method": {"name": "r²SCAN, with Löwdin's projections of the states", "program": "our DFT code", "known_error": "In our tests on 61 crystals, our DFT code and VASP agreed within 0.05 eV on a centre and 1 point on a share nine times in ten, but another choice of orbitals often changes a share by 10 to 60% of itself, and typically moves a centre by 0.1 eV, or by 0.3 for an early metal's d and 0.7 for a metal's p."}, "notes": ["Our DFT code projects the states on free atoms' orbitals, made orthogonal by Löwdin's method, and our own script averages over energy, so counts and shares are approximate.", "A shell's centre is the mean energy of the middle 80% of its filled states, over all its element's atoms, and its marks are the means around their 10% and 90% points. Its count includes its share of the bonds, so a formally empty shell has one too.", "Energies are from the valence-band top, and states are counted down to −12 eV, or −17 for Al 3p, Ge 4s, Ge 4p and S 3p. A shell may have gaps between its marks, so its centre is a mean and needn't be a level. Weight in a distant band can pull a mark far out, and the centre too.", "The shares of the highest filled and the lowest empty state are means over any states that are degenerate with them. Those within 0.3 eV can differ, since a flatter band nearby can outweigh that state.", "The rest of the states lies in shells that aren't named, such as most elements' outer s, or in no orbital, as between the atoms. Most metals' empty p shells aren't projected on, so their neighbours' counts and shares take in part of that weight.", "The remaining notes are on the crystal's structure and ground state.", "r²SCAN puts Cu's and Ag's filled d levels too high, so such a compound's gap is typically 0.6 to 1.1 eV too narrow, and can close."], "structure": {"cell": {"a": 6.09, "b": 10.412, "c": 7.04, "beta": 91.56}, "sites": [["Ag", "4g", 0, 0.1602, 0], ["Al", "4h", 0, 0.3396, 0.5], ["Ge", "2c", 0, 0, 0.5], ["S", "4i", 0.3322, 0, 0.6902], ["S", "8j", 0.1578, 0.1677, 0.3129]], "relaxed_in": "r²SCAN", "starting_structure": "a calculated one from the Alexandria database"}, "values": {"filled_shells": {"Ag 4d": {"electrons_per_atom": 9.8, "centre_eV": -2.99, "lower_mark_eV": -4.2, "upper_mark_eV": -1.7}, "Al 3p": {"electrons_per_atom": 1.7, "centre_eV": null, "lower_mark_eV": null, "upper_mark_eV": -1.6}, "Ge 4s": {"electrons_per_atom": 1.2, "centre_eV": -9.07, "lower_mark_eV": -14.4, "upper_mark_eV": -5.6}, "Ge 4p": {"electrons_per_atom": 2.2, "centre_eV": null, "lower_mark_eV": null, "upper_mark_eV": -1.9}, "S 3p": {"electrons_per_atom": 4.7, "centre_eV": -2.53, "lower_mark_eV": -5.6, "upper_mark_eV": -0.5}}, "shares_within_0.3_eV_of_the_valence_band_top_percent": {"S 3p": 80, "Ag 4d": 12, "Al 3p": 2, "Ge 4p": 1, "the rest": 6}, "shares_within_0.3_eV_of_the_conduction_band_bottom_percent": {"S 3p": 47, "Ge 4s": 31, "Al 3p": 2, "Ag 4d": 1, "the rest": 17}, "shares_of_the_highest_filled_state_percent": {"S 3p": 90, "Ag 4d": 6, "Al 3p": 2, "Ge 4p": 1, "the rest": 2}, "shares_of_the_lowest_empty_state_percent": {"S 3p": 47, "Ge 4s": 35, "Al 3p": 3, "Ag 4d": 1, "Ge 4p": 1, "the rest": 13}}, "ground_state": {"method": "r²SCAN", "program": "our DFT code", "energy_above_hull_meV_per_atom": 98, "magnetic_order": "none"}, "notes_on_the_results": {"notes": ["Part of Al 3p lies far down, among the s bands, which pull its lower mark down to −13.5 eV, and can pull its centre too, which comes out at −6.82 eV, so neither is given as a value.", "Part of Ge 4p lies far down, among the s bands, which pull its lower mark down to −13.0 eV, and can pull its centre too, which comes out at −6.07 eV, so neither is given as a value."]}, "run_times": {"this_property": ["Our DFT code, r²SCAN single point with density of states (11 atoms, 100 k-points, 968-point k-mesh for the density of states): 22 s on 16 vCPUs (AMD EPYC)."]}}